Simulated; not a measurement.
{"formula": "Ca4Pd4As3", "space_group": "C2/c", "property": "band gap", "method": {"name": "HSE06, without phonons or spin–orbit coupling", "program": "dft", "known_error": "In our tests HSE06 closed several narrow gaps, of up to 0.3 eV, and an optical one of 0.75 eV. A zero can also be false where the real crystal has a lower symmetry."}, "structure": {"cell": {"a": 21.322, "b": 5.515, "c": 8.024, "beta": 109.83}, "sites": [["Ca", "8f", 0.0688, 0.1332, 0.1696], ["Ca", "8f", 0.1706, 0.3714, 0.8942], ["Pd", "8f", 0.0614, 0.3814, 0.5085], ["Pd", "8f", 0.2263, 0.1405, 0.2956], ["As", "4e", 0, 0.6739, 0.25], ["As", "8f", 0.1661, 0.1297, 0.5427]], "relaxed_in": "r²SCAN", "starting_structure": "a guess, made by putting other elements into another crystal's structure, and relaxing or resizing it with learned potentials"}, "values": {"band_gap_eV": 0.0}, "ground_state": {"method": "r²SCAN", "program": "dft", "energy_above_hull_meV_per_atom": 10, "band_gap_eV": 0.0, "magnetic_order": "none"}, "run_times": {"this_property": ["HSE06 single point with band energies (22 atoms, 36 k-points, bands at 11 k-points): 72 s on 32 vCPUs (Intel Xeon)."]}}